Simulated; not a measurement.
{"formula": "Sc3Ru3Ge2Si", "space_group": "P-62m", "property": "Bader charges", "method": {"name": "r²SCAN, with Bader's analysis of the density", "program": "our DFT code", "known_error": "In our tests on over 100 crystals, our DFT code's and VASP's mean charges of an element differed by 0.01 e in the median, and by about 0.3 e at most, in perchlorates, where our DFT code's match a calculation with all the electrons."}, "notes": ["A Bader charge is not an oxidation state: in a salt it's usually smaller, and in an alloy it also counts how the atoms share the space.", "Our own script averages the atoms' charges, and gives any maximum of the density on a bond between two like atoms of a non-metal or metalloid to those atoms.", "Electrons between the atoms, as in an electride, count as an atom's unless the density has a maximum there."], "structure": {"cell": {"a": 6.964, "c": 3.374}, "sites": [["Sc", "3f", 0.3972, 0, 0], ["Ru", "3g", 0.7533, 0, 0.5], ["Ge", "2d", "1/3", "2/3", 0.5], ["Si", "1a", 0, 0, 0]], "relaxed_in": "r²SCAN", "starting_structure": "a calculated one from the Open Quantum Materials Database"}, "values": {"mean_charges_e": {"Sc": 1.58, "Ru": -0.95, "Ge": -1.12, "Si": 0.36}, "mean_basin_volumes_Å3": {"Sc": 10.1, "Ru": 19.9, "Ge": 20.2, "Si": 11.3}}, "ground_state": {"method": "r²SCAN", "program": "our DFT code", "energy_above_hull_meV_per_atom": 0, "magnetic_order": "none"}, "run_times": {"this_property": ["Our DFT code, r²SCAN single point with Bader charges (9 atoms, 735 k-points): 26 s on 4 vCPUs (AMD EPYC)."]}}